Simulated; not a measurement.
{"step": "Al(N(CH3)2)2F* → Al(N(CH3)2)2* + F*", "face": "RuAl(110)", "about": "Part of a network of reactions for the thermal atomic layer deposition of RuAl on itself. The slab was cut from the crystal at rev-vdW-DF2's lattice (a = 2.993 Å), and is 6.3 Å thick, with its lowest 50% of atoms held and Al and Ru outermost. In rev-vdW-DF2 its surface energy is 42% above that of the lowest face that was tried, (100), at chemical potentials midway between those of the film's equilibria with its two neighbouring solids. In rev-vdW-DF2's tests of this slab with Cl, CO and an adatom, a finer k-mesh than the energies' moved an energy of adsorption by up to 0.007 eV (0.4%), a wider cell (where the site was the same) by 0.01 eV (0.6%), and more held layers by 0.05 eV (2.7%), where the percentages are of those energies' mean size. The clean slab has no moment in rev-vdW-DF2, but r²SCAN+rVV10 has a magnetic state that is 1 meV an atom lower, which isn't used.", "method": "Plane-wave PAW DFT in our DFT code. rev-vdW-DF2 made the structures and vibrations, from starts that learned potentials proposed, and r²SCAN+rVV10, optB88-vdW and RPBE are single points on those structures. optB88-vdW is close kin to rev-vdW-DF2, so their agreement shows little, and RPBE has no dispersion, so it binds large fragments too weakly. A star marks what is adsorbed. Each fragment is alone in its cell on a clean face, where a film that grows is crowded and rough. Energies are electronic, with no zero-point energy unless they say so. The slab is Al32Ru32, with its lowest 32 atoms held, in a cell of 1.01 nm² by 25 Å, with a dipole correction. Its k-mesh is 2×2 shifted for structures and 3×3 for energies, which are extrapolated from a Gaussian smearing of 0.2 eV. Each energy had a search for lower electronic states. rev-vdW-DF2's also tested for a magnet, and the other methods have spin only where it found one. Wavenumbers are with the slab held still, so by the reduced mass the stretch of a bond to one of its atoms is too low, by up to about half where that atom is much the lighter. Reactants and products are each at their lowest found, and apart, from runs that aren't among those timed here. Free molecules and solids were relaxed in rev-vdW-DF2 too, in cells and meshes of their own, and each method has one cutoff for them and the slab. Atoms count as bonded within 1.22 times the sum of their covalent radii plus 0.1 Å, and hollows of different stacking aren't told apart.", "search": "The learned potential PET-MAD began 18 scans and 40 guesses with the bonds half made, and refined the lowest, which it also tried at 24 other places. Another learned potential climbed from 32 copies of the lowest tops. DFT tried 3 of the lowest paths, and a lower one may exist. Moves between sites and conformers are taken to be faster than the step. One calculator jumped between all these structures, which is the likely cause of any warning on its trajectory's energy.", "known_errors": ["Against 15 barriers of small molecules on Ru, Rh, Ir and NiAl, derived from measurements (three are those of functionals that match molecular beams, one of them RPBE), the mean absolute error was 0.41 eV (46% of the mean size) in rev-vdW-DF2, 0.50 (55%) in r²SCAN+rVV10, 0.35 (39%) in optB88-vdW and 0.16 (18%) in RPBE. On average rev-vdW-DF2 put the 7 from the gas 0.56 eV (77%) too low, the 5 splittings on the surface 0.29 eV (31%) too low and the 3 recombinations 0.28 eV (22%) too high. In rev-vdW-DF2, 29 differences between them of over 0.2 eV (0.87 on average) were 58% off, and 86% had the right sign. So rev-vdW-DF2 missed our pass mark (0.2 eV and 25%, with differences under 50% off and 85% right in sign). RPBE met it. Trends between faces are barely tested. No measured case had a halogen, a precursor or a large ligand, or was on Mo or a silicide.", "In all 26 whole reactions that were checked against tabulated enthalpies (of metal halides, carbonyls and RuO₄), all four methods put the way from the gaseous precursor to the film too far uphill, by a mean 1.6 to 1.9 eV a molecule (47% to 57% of the mean size). Their spread doesn't show this error, and how it's shared among the steps is unknown.", "A random 162 steps were searched again on PET-MAD alone, about three times as hard and from another seed. In rev-vdW-DF2 its top was over 0.1 eV lower (about 14% of a typical barrier) in 24, and that much higher in 11. Only 10 of the lower ones were converged saddles that lead to the products, and those were at most 0.5 eV lower.", "As a test of the program alone, VASP made r²SCAN+rVV10 single points on the same structures for 1099 steps of smaller fragments without spin. Its barriers differed from our DFT code's by a mean 0.004 eV (0.6% of their mean size), and by at most 0.03."], "outcome": "The top is a saddle that was converged on DFT's forces, with a negative curvature along its mode. DFT relaxations from its two sides gave the structures before and after it. Those could stop at 0.05 eV/Å, so either may be a shelf and no true minimum.", "top_above_the_reactants_eV": {"r²SCAN+rVV10": 1.51, "optB88-vdW": 1.24, "RPBE": 1.05}, "top_above_the_free_molecule_eV": {"r²SCAN+rVV10": -1.75, "optB88-vdW": -1.66, "RPBE": -0.14, "signs": "agree"}, "reaction_energy_eV": {"rev-vdW-DF2": 1.07, "r²SCAN+rVV10": 1.23, "optB88-vdW": 1.11, "RPBE": 1.25, "range": "0.18 eV, 15% of their mean size (0.16 eV without RPBE)", "signs": "agree"}, "rates": {"about": "By transition-state theory, at kT/h over the highest in free energy of the top and the two sides, with no tunnelling, diffusion or count of equivalent paths. Where two fragments meet, a constant is per site, and is to be multiplied by both coverages. The adsorbate's atoms vibrate harmonically on a rigid slab, with imaginary modes and those under 50 cm⁻¹ raised to that, which understates the entropy of what is loosely bound.", "°C": [200, 300, 400], "forward": {"rev-vdW-DF2_zero_point_change_to_the_top_eV": -0.07, "rev-vdW-DF2_prefactor_over_the_top_at_300_°C_per_s": "1.4e+14", "log10_rate_constant_per_s": {"rev-vdW-DF2": [1.2, 3.5, 5.2], "r²SCAN+rVV10": [-1.3, 1.5, 3.5], "optB88-vdW": [3.9, 5.5], "RPBE": [1.0, 3.2, 4.8], "range_without_RPBE": [2.9, 2.4, 2.0]}}, "backward": {"rev-vdW-DF2_zero_point_change_to_the_top_eV": 0.06, "rev-vdW-DF2_prefactor_over_the_top_at_300_°C_per_s": "1.3e+14", "log10_rate_constant_per_s": {"rev-vdW-DF2": [11.2, 11.8, 12.1], "r²SCAN+rVV10": [10.5, 11.1, 11.6], "optB88-vdW": [12.1, 12.5, 12.8], "RPBE": [13.0, 13.1, 13.1], "range_without_RPBE": [1.4, 1.2]}}, "from_the_gas": {"about": "Of an ideal gas that is trapped at every collision, and then either leaves or takes this step, on 15 sites a nm².", "collisions_per_site_and_s_at_10_Pa": [7000.0, 6300.0, 5800.0], "log10_chance_per_collision": {"rev-vdW-DF2": [0.0, 0.0, 0.0], "r²SCAN+rVV10": [0.0, 0.0, 0.0], "optB88-vdW": [0.0, 0.0, 0.0], "RPBE": [-6.7, -6.6, -6.4], "range": [6.7, 6.6, 6.4], "range_without_RPBE": [0.0, 0.0, 0.0]}}}, "in_rev-vdW-DF2": {"apart": {"Al(N(CH3)2)2F*": "Al to 1 Al and 2 Ru; N to 1 Ru (×2)", "Al(N(CH3)2)2*": "Al to 1 Al and 2 Ru; N to 1 Ru", "F*": "F to 2 Al"}, "along_the_path": {"before": {"eV_against_the_top_on_the_structures_mesh": -0.96, "parting_Al1–F20_Å": 1.7, "bonded": "Al to 1 Al and 2 Ru; N to 1 Ru; H to 1 Ru"}, "top": {"eV_against_the_top_on_the_structures_mesh": 0.0, "parting_Al1–F20_Å": 2.45, "bonded": "Al to 1 Al and 2 Ru; N to 1 Ru; F to 1 Al"}, "after": {"eV_against_the_top_on_the_structures_mesh": -0.21, "parting_Al1–F20_Å": 3.71, "bonded": "Al to 2 Al and 2 Ru; N to 1 Ru; F to 1 Al"}}, "at_the_top": {"bonds_to_the_slab_Å": {"Al1–Ru(s)": [2.43, 2.93], "Al1–Al(s)": [3.14], "N6–Ru(s)": [2.27], "F20–Al(s)": [1.82]}, "own_bonds_Å": {"Al1–N6": 1.93, "C2–N6": 1.48, "N6–C7": 1.48, "Al1–N15": 1.8, "C11–N15": 1.45, "N15–C16": 1.45}, "bader_charge_e": -0.15, "bader_charges_e": {"Al1": 2.19, "C2": 0.3, "N6": -1.27, "C7": 0.3, "C11": 0.36, "N15": -1.39, "C16": 0.34, "F20": -0.91}, "work_function_eV": {"clean": 4.91, "with_it": 4.33}, "d_band_centre_of_the_bonded_atoms_when_clean_eV": -0.83, "largest_move_of_a_slab_atom_Å": 0.26, "wavenumbers_cm-1": "110i 41 54 58 65 83 91 111 158 178 194 202 221 227 258 279 293 308 362 393 394 449 524 623 899 968 1009 1046 1069 1073 1103 1114 1123 1152 1200 1243 1376 1385 1388 1404 1412 1413 1421 1429 1437 1439 1452 1464 2804 2855 2869 2875 2878 2888 2890 2930 2938 2975 2989 3021", "structure_Å": "Al1 0.00 0.00 2.11; C2 -2.45 -1.17 3.11; H3 -2.29 -0.98 4.19; H4 -2.90 -0.28 2.66; H5 -3.17 -2.01 3.01; N6 -1.17 -1.50 2.45; C7 -0.59 -2.67 3.14; H8 0.43 -2.87 2.79; H9 -0.56 -2.51 4.23; H10 -1.20 -3.57 2.95; C11 0.82 0.09 4.91; H12 0.51 0.89 5.61; H13 1.79 -0.31 5.28; H14 0.08 -0.72 4.99; N15 0.92 0.58 3.55; C16 1.82 1.71 3.47; H17 2.86 1.43 3.77; H18 1.50 2.55 4.12; H19 1.88 2.10 2.43; F20 -1.00 2.22 1.85; Al(s) -2.18 0.52 -0.08; Ru(s) 0.51 0.47 -0.22; Ru(s) -1.27 -1.84 0.22; Al(s) -0.45 2.89 0.25"}}, "notes": ["No barrier was sought between the gas and its adsorbed state.", "In RPBE the top lies below the reactants or the products, so the barrier is only the rise to the higher of those."], "run_times": ["a search for a fragment's poses with the learned potential PET-MAD (84 atoms): 602 s on 16 vCPUs (Intel Xeon).", "a search for a step's saddles with the learned potential PET-MAD (84 atoms): 623 s on 16 vCPUs (Intel Xeon).", "rev-vdW-DF2 search for a saddle and its ends in our DFT code, with the learned potential PET-MAD choosing the steps, 2 runs (84 atoms): 120 to 1,695 s each on 16 vCPUs (AMD EPYC, Intel Xeon).", "rev-vdW-DF2 relaxation of a slab in our DFT code (64 atoms): 22 s on 16 vCPUs (AMD EPYC).", "rev-vdW-DF2 single point on a slab in our DFT code, with a search for lower electronic states, 3 runs (64 to 84 atoms): 15 to 804 s each on 16 vCPUs (AMD EPYC, Intel Xeon).", "r²SCAN+rVV10 single point on a slab in our DFT code, with a search for lower electronic states, 2 runs (64 to 84 atoms): 106 to 202 s each on 16 vCPUs (AMD EPYC, Intel Xeon).", "optB88-vdW single point on a slab in our DFT code, with a search for lower electronic states, 2 runs (64 to 84 atoms): 29 to 43 s each on 16 vCPUs (AMD EPYC).", "RPBE single point on a slab in our DFT code, with a search for lower electronic states, 2 runs (64 to 84 atoms): 24 to 94 s each on 16 vCPUs (AMD EPYC, Intel Xeon).", "searches for saddles and their ends with a learned potential, and not DFT (84 atoms): 21 s on one shared H100.", "rev-vdW-DF2 force constants of an adsorbate by finite differences in our DFT code, 4 runs (84 atoms): 361 to 699 s each on 16 vCPUs (AMD EPYC, Intel Xeon)."]}